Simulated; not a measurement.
{"formula": "Mg5Au", "space_group": "Cmmm", "property": "plasma frequency and Fermi velocity", "method": {"name": "r²SCAN", "program": "The DFT code and BoltzTraP2 26.3.1", "known_error": "In our tests on 28 metals, its plasma frequencies missed the measured ones by 13% in the median and were mostly too high, most of all in the magnets Fe and FeSn, at 1.7 and 2.6 times the measured."}, "notes": ["BoltzTraP2 interpolated the bands from 688 irreducible k-points. The sums over the Fermi surface are at 300 K, without spin–orbit coupling. The plasma frequency is Drude's, unscreened. All electrons are taken to have one mean free path λ, which isn't calculated. Correlations that make electrons heavier are left out."], "values": {"plasma_frequency_eV": 6.94, "rms_fermi_velocity_1e5_m_per_s": 11.2, "resistivity_times_mean_free_path_1e-16_ohm_m2": 11.8, "lowest_plasma_frequency_eV": 6.48, "highest_plasma_frequency_eV": 7.2, "resistivity_times_mean_free_path_along_best_axis_1e-16_ohm_m2": 11.0, "resistivity_times_mean_free_path_along_worst_axis_1e-16_ohm_m2": 13.6}, "structure": {"cell": {"a": 4.046, "b": 13.341, "c": 4.46}, "sites": [["Mg", "2a", 0, 0, 0], ["Mg", "4i", 0, 0.3364, 0], ["Mg", "4j", 0, 0.1545, 0.5], ["Au", "2c", 0.5, 0, 0.5]], "relaxed_in": "r²SCAN", "starting_structure": "a calculated one from the Alexandria database"}, "ground_state": {"method": "r²SCAN", "program": "dft", "energy_above_hull_meV_per_atom": 78, "magnetic_order": "none"}, "notes_on_the_results": {"notes": ["The plasma frequency is 7.20 eV along a, 7.13 along c and 6.48 along b, with a root mean square of 6.94. On their own k-mesh, these sums have 0.30 states per eV and atom at the Fermi level.", "The resistivity times λ is 11.0 × 10⁻¹⁶ Ω m² along a, 11.2 along c and 13.6 along b, with a harmonic mean of 11.8.", "The remaining notes are on the crystal's structure and ground state.", "Another structure of this formula, one from Alexandria in space group Cmcm, lies 15 meV per atom below the crystal."]}, "run_times": {"this_property": ["r²SCAN single point with band energies (6 atoms, 400 k-points, bands at 122 k-points): 17 s on 4 vCPUs (Intel Xeon).", "r²SCAN single point with band energies, 4 runs (6 atoms, 400 k-points): from 8 s (bands at 302 k-points) to 9 s (bands at 688 k-points) on 16 vCPUs (Intel Xeon), summing to 34 s.", "BoltzTraP2, band interpolation and Boltzmann transport, 3 runs (6 atoms, 7 bands): from 12 s (122 irreducible k-points) to 15 s (688 irreducible k-points) on 4 vCPUs (AMD EPYC), summing to 42 s.", "Together these used 13 vCPU-minutes."]}}